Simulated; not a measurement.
{"material": "amorphous In₆₁Zn₂₄W₁₅ oxide", "nominal_atomic_percent": {"In": 23.42, "O": 61.61, "W": 5.76, "Zn": 9.21}, "how_its_cells_were_made": "The learned potential PET-MAD-S 1.6 cooled 6 melts of about 102 atoms (starting temperature 3100 to 3400 K) at 68 to 220 K/ps, with its pressure corrected to DFT's, to 45% of their starting temperature, and then to 300 K in a few ps. VASP, in r²SCAN+rVV10 without spin, then relaxed each glass's atoms and volume at 0 K. Springs kept the hot anions from pairing. So fast a quench leaves more disorder than a real glass has, and the composition may really crystallise or unmix.", "cell": "Number 2 of 6. One cell's values scatter about the glass's.", "atoms_in_the_cell": {"In": 24, "O": 64, "W": 6, "Zn": 10}, "structure": {"method": "A learned potential's quench, last relaxed in r²SCAN+rVV10 by our DFT code.", "cubic_cell_side_angstrom": 11.069, "positions_angstrom": {"In": [[4.43, 9.69, 3.5], [10.3, 5.58, 4.67], [1.1, 4.56, 7.82], [10.91, 7.85, 10.11], [7.34, 9.51, 0.88], [10.29, 2.32, 2.13], [9.55, 5.41, 1.34], [9.06, 2.26, 9.04], [1.77, 0.51, 3.15], [7.36, 7.41, 2.96], [3.29, 7.59, 6.68], [2.3, 4.74, 4.14], [7.92, 4.94, 6.66], [4.15, 4.21, 6.78], [4.47, 6.7, 1.69], [1.64, 5.26, 0.93], [2.05, 8.82, 1.44], [2.69, 10.3, 9.48], [8.71, 9.54, 8.7], [10.43, 2.5, 5.54], [7.15, 1.18, 6.55], [0.52, 10.01, 6.49], [4.04, 0.27, 6.62], [6.16, 0.38, 9.55]], "O": [[0.64, 6.38, 8.83], [0.03, 4.03, 1.32], [7.73, 3.02, 7.51], [7.05, 10.16, 4.85], [6.64, 0.38, 0.63], [5.41, 0.5, 3.11], [7.18, 5.61, 8.59], [3.58, 6.06, 5.24], [2.94, 5.73, 7.74], [8.0, 7.35, 0.81], [3.26, 2.13, 2.68], [10.0, 9.77, 4.99], [5.96, 10.49, 7.22], [8.16, 5.0, 10.86], [3.19, 5.05, 2.25], [4.44, 9.14, 5.59], [3.24, 8.35, 8.71], [5.56, 7.74, 7.54], [9.48, 9.8, 11.0], [5.89, 3.13, 3.32], [6.03, 5.8, 2.77], [10.67, 3.1, 8.1], [8.94, 3.93, 4.98], [6.95, 9.28, 9.84], [5.34, 1.68, 5.69], [8.81, 5.92, 3.2], [6.02, 4.76, 5.96], [2.27, 10.73, 7.5], [0.67, 0.73, 1.23], [3.27, 0.35, 4.64], [8.67, 1.1, 5.17], [9.59, 1.56, 0.03], [0.7, 4.31, 5.69], [0.12, 0.91, 6.51], [4.56, 1.32, 8.52], [2.54, 2.97, 7.78], [2.82, 7.07, 0.28], [7.2, 2.38, 10.08], [2.23, 1.33, 9.81], [6.56, 7.52, 4.95], [9.18, 0.55, 2.68], [4.52, 10.21, 10.39], [4.45, 2.2, 0.04], [10.68, 9.0, 8.19], [0.04, 6.73, 0.73], [8.14, 0.45, 8.39], [0.83, 6.16, 3.54], [3.22, 10.52, 1.84], [8.91, 7.44, 9.42], [8.46, 3.34, 1.96], [2.42, 4.12, 10.31], [8.38, 9.23, 2.77], [9.49, 6.29, 6.41], [10.96, 0.4, 9.24], [1.26, 8.08, 6.03], [0.44, 2.06, 3.76], [3.24, 7.94, 3.01], [1.07, 9.56, 10.75], [5.69, 6.82, 10.58], [5.74, 8.6, 2.06], [8.03, 8.75, 6.92], [0.96, 9.56, 3.09], [4.69, 3.92, 8.84], [3.53, 3.28, 4.98]], "W": [[6.36, 8.77, 6.31], [7.49, 6.53, 10.2], [4.61, 2.02, 3.85], [8.71, 10.57, 4.09], [10.7, 0.1, 10.95], [3.48, 2.71, 9.71]], "Zn": [[1.45, 7.93, 4.04], [2.71, 6.59, 9.46], [10.83, 7.27, 7.26], [5.33, 5.87, 4.56], [5.1, 8.46, 9.53], [7.54, 4.14, 3.47], [4.65, 0.44, 1.04], [1.17, 1.55, 7.98], [7.47, 2.11, 0.92], [6.53, 3.77, 9.02]]}}, "density": {"method": "The volume that VASP's r²SCAN+rVV10 gave after the learned potential's quench.", "known_error": "It was 4% from the measured density (root mean square) in 45 oxide glasses and dense films.", "g_per_cm3": 6.78}, "thermal_conductivity": {"method": "Calculated by the harmonic theory of Allen and Feldman, in r²SCAN+rVV10 without spin, by our plane-wave PAW DFT code. That relaxed the cell's atoms again at its volume, to 0.003 eV/Å, and found its force constants by perturbation theory, at 500 eV and Γ. They were interpolated to 4×4×4 wavevectors, with the long-ranged forces of the Born charges. A mode's diffusivity sums its couplings to the others by the heat flux, and we gave that sum's delta function a Gaussian's standard deviation of 0.93 meV, which is four spacings of the lower half of the modes. The modes have Bose–Einstein statistics, and the structure is frozen at every temperature. Anharmonicity, the long free paths of sound waves, any electrons' heat and a film's interfaces are left out.", "known_error": "It usually reads low, and it failed its check on films. For about 55 bulk oxide glasses at room temperature, it gave a median 0.8 of the measured value, and 0.65 to 1.1 for eight in ten. About a quarter of those were measured as diffusivities, which we multiplied by our own heat capacities. For 19 oxide and nitride films the median was 0.8 too, but that range was 0.5 to 1.6, and it predicted the changes between one laboratory's films no better than assuming none. In–Zn and In–Ga–Zn oxides read 0.45 to 0.75, and no oxide of Hf or Zr could be checked. Other temperatures are nearly unchecked, and the cold values can be much lower still, as Si₃N₄'s was at 100 K.", "cautions": ["Some of these results are doubtful; see the notes after them."], "at_300_k_w_per_m_k": 0.734, "along_x_y_and_z_at_300_k_w_per_m_k": [0.712, 0.734, 0.757], "by_temperature_w_per_m_k": {"100 K": 0.434, "150 K": 0.557, "200 K": 0.64, "250 K": 0.696, "300 K": 0.734, "400 K": 0.781, "500 K": 0.807, "600 K": 0.822}, "notes_on_the_results": {"cautions": ["In this cell, some interpolated modes away from Γ are imaginary, and are left out."]}}, "dielectric_response": {"method": "Perturbation theory in r²SCAN+rVV10 by our DFT code, on a shifted 2×2×2 mesh, with the ions' part from the harmonic modes at Γ. One soft mode can dominate that part in a cell.", "known_error": "These weren't themselves checked against measurements. In 356 oxide cells both constants were a median 2% above those of a method in VASP, whose static constant erred by about 25% against measured oxides. That one was 1.6 to 1.8 times too high for five of nine films with much La or Zr, and only 0.4 to 0.6 of the four highest measured constants, those of Nb₂O₅, SrTa₂O₆, LaLuO₃ and a bismuth borate.", "electronic_dielectric_constant": 4.43, "static_dielectric_constant": 19.1, "mean_born_charges_e": {"In": 3.35, "O": -2.17, "W": 6.01, "Zn": 2.23}}, "notes_on_the_results": {"remarks": ["1 of the 6 melts showed Bragg peaks at first, and ended amorphous only when cooled again, faster."]}, "run_times": ["r²SCAN+rVV10 relaxation, perturbation theory with a field and Allen–Feldman sums in our DFT code (104 atoms): 731 s on 16 vCPUs (AMD EPYC)."]}